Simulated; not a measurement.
{"formula": "Fe2B", "space_group": "I4/mcm", "property": "relaxed structure and ground state", "method": {"name": "LAK", "program": "VASP 6.6.1", "in_general": "The crystal is relaxed with density functional theory in VASP, a plane-wave PAW code, using LAK, a meta-GGA functional, with spin. DFT starts from a learned potential's guess (PET-MAD or PET-OMat) where that lies near the starting structure, and from the starting structure too where the guess goes far. A few collinear magnetic orders are tried wherever a moment survives, and the relaxation keeps the starting symmetry unless such an order lowers it. All this is at 0 K, for perfectly ordered crystals, without zero-point energy, spin–orbit coupling, a Hubbard U or long-range dispersion forces. VASP gives the energies, forces and stresses, and our own optimiser moves the atoms and the cell, with the stress corrected for the finite cutoff."}, "values": {"volume_Å3_per_atom": 9.63, "density_g_per_cm3": 7.04, "formation_energy_eV_per_atom": -0.123, "band_gap_eV": 0.0, "magnetic_order": "ferromagnetic", "net_spin_moment_μB_per_formula_unit": 5.06, "largest_atomic_spin_moment_μB": 2.75}, "structure": {"cell": {"a": 5.206, "c": 4.265}, "sites": [["Fe", "8h", 0.1676, 0.6676, 0], ["B", "4a", 0, 0, 0.25]], "relaxed_in": "LAK", "starting_structure": "a measured one from the Crystallography Open Database", "before_relaxation": {"space_group": "I4/mcm", "cell": {"a": 5.109, "c": 4.249}, "sites": [["Fe", "8h", 0.1661, 0.6661, 0], ["B", "4a", 0, 0, 0.25]]}}, "measured": ["Measured at an unlisted temperature: a = 5.109 Å and c = 4.249 Å (Anisotropy in single-crystal refractory compounds, Proceedings of an international symposium 1, 3, 1968; COD 1511153). The relaxed volume is 4.2% larger. In the measured cell, the relaxed fractional coordinates put every atom within 0.02 Å of its measured place."], "notes_on_the_results": {"notes": ["Relaxed Fe₂B: space group I4/mcm, 6 atoms in the primitive cell, 9.63 Å³ per atom, 7.04 g/cm³", "Neighbours: Fe has 4 B at 2.21 Å and 11 Fe at 2.45 to 2.76 Å. B has 2 B at 2.13 Å and 8 Fe at 2.21 Å.", "Formation energy: −0.123 eV per atom, from ferromagnetic bcc Fe (space group Im-3m) and α-rhombohedral B (space group R-3m).", "Magnetism: ferromagnetic, with a net moment of 5.06 μB per formula unit (μ₀M = 2.040 T). The moments within atomic spheres, whose radii are about 0.4 of each atom's shortest bond and so grow with it, are Fe 2.75, B −0.17 μB.", "This is the lowest state found from ten collinear starts. On the structure relaxed from parallel spins, rougher runs with fewer k-points give the states these energies in meV per Fe, by the share of Fe–Fe pairs that are opposed: parallel, 0; half at 2.45 Å, none at 2.47 Å, none at 2.74 Å and half at 2.75 Å, +203; half at 2.45 Å, none at 2.47 Å, half at 2.74 Å and none at 2.75 Å, +205; none at 2.45 Å, all at 2.47 Å, half at 2.74 Å and half at 2.75 Å, +289; all at 2.45 Å, none at 2.47 Å, all at 2.74 Å and none at 2.75 Å, +476. With each relaxed and with the full k-points, the best other state lies 179 meV per Fe higher. The list leaves out further states, from +344 up.", "Band gap (LAK): none, so it is a metal. The density of states at the Fermi level, averaged over about 0.1 eV, is 0.48 per eV per atom. Its spin polarisation is 28%, in favour of the minority spin."]}, "run_times": {"this_calculation": ["VASP, LAK single point, 13 runs: from 76 s (6 atoms, 360 k-points, light settings) to 29 min (24 atoms, 108 k-points, spin-polarised, light settings) on 4 vCPUs (AMD EPYC), summing to 1.7 h.", "VASP, LAK single point, 2 runs (spin-polarised): 16 min (12 atoms, 384 k-points) and 29 min (24 atoms, 192 k-points) on 16 vCPUs (AMD EPYC).", "The learned potential PET-OMat, finite-difference Hessian to precondition DFT's relaxation, 9 runs: from 7 s (6 atoms) to 10 s (24 atoms) on 4 vCPUs (AMD EPYC), summing to 81 s.", "VASP, LAK relaxation, 9 runs (spin-polarised): from 7.2 min (6 atoms, 7×7×7 k-mesh, 5 steps) to 63 min (24 atoms, 96 k-points, 5 steps) on 16 vCPUs (AMD EPYC), summing to 4.8 h.", "VASP, LAK single point with band energies (6 atoms, 768 k-points, bands at 216 k-points, spin-polarised): 7.7 min on 16 vCPUs (AMD EPYC).", "Together these used 97 vCPU-hours."]}}